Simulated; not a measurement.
{"formula": "ZnSc2S4", "space_group": "Fd-3m", "property": "lattice thermal conductivity", "of": {"temperature_K": 600}, "method": {"name": "the phonons' Boltzmann equation with three-phonon, four-phonon and isotope scattering, and wave-like tunnelling between branches, on forces from r²SCAN", "program": "The DFT code, phono3py 4.13 and FourPhonon 1.3, with our own scripts for the force constants", "known_error": "In our test of r²SCAN near 300 K on 44 crystals that are bonded in three dimensions, it lay typically 13% above single crystals' measured values and 50% above polycrystals', and one in ten was off by a factor of 2."}, "notes": ["The crystal is taken as perfectly ordered, and any mixing of its elements on one kind of site, as in a solid solution, would usually lower the conductivity, and greatly if their masses differ widely.", "The conductivity is a mean over directions, for the perfect lattice as it is at 0 K, whether or not that survives to this temperature.", "The force constants were fitted to the forces in 44 randomly displaced supercells, with Born charges found by perturbation theory with r²SCAN.", "The strongest bonds set the cubic forces' share, which says little of a loosely held atom.", "The carriers' medians are weighted by the heat that each mode carries, and that of the free path needn't be the product of the other two. These medians follow whichever modes still carry the heat, so more scattering can raise them.", "Branches are counted from the lowest at each wavevector.", "The phonons' mesh has 729 wavevectors, and a listed mode's share of the heat is that of all its equivalent wavevectors together. The modes nearest Γ also stand for the longer waves that the mesh misses, so their shares, and those of the lowest frequencies, depend on the mesh.", "Tunnelling between branches is in the conductivity, and is left out of the shares of the heat and of the medians.", "The grains' walls are taken to scatter every phonon.", "Wavevectors q are in the reciprocal axes of the conventional cell."], "caution": "The crystal's structure or ground state is in some doubt; see the notes after the results.", "structure": {"origin_choice": 2, "cell": {"a": 10.491}, "sites": [["Zn", "8a", 0.125, 0.125, 0.125], ["Sc", "16d", 0.5, 0.5, 0.5], ["S", "32e", 0.2545, 0.2545, 0.2545]], "relaxed_in": "r²SCAN", "starting_structure": "a calculated one from the Materials Project"}, "values": {"conductivity_W_per_m_K": 4.3, "isotopically_pure_conductivity_W_per_m_K": 4.3, "conductivity_in_100_nm_grains_W_per_m_K": 2.7, "frequency_below_which_heat_is_carried_in_100_nm_grains_cm-1": {"50%": 68, "90%": 169}, "percent_of_heat_by_the_lowest_three_branches_in_100_nm_grains": 75, "lattice_thermal_diffusivity_mm2_per_s": 2.2, "isochoric_heat_capacity_MJ_per_m3_K": 1.96, "heat_carriers": {"median_free_path_nm": 57, "median_speed_km_per_s": 3.1, "median_lifetime_ps": 19, "percent_of_heat_capacity_that_carries_half_the_heat": 0.46}, "frequency_below_which_heat_is_carried_cm-1": {"50%": 43, "90%": 135}, "percent_of_heat_by_frequency_cm-1": {"0 to 20": 10, "20 to 40": 27, "40 to 60": 25, "60 to 80": 18, "80 to 100": 6, "100 to 120": 2, "120 to 140": 2, "140 to 160": 2, "160 to 180": 3, "over 180": 5}, "percent_of_heat_by_branch": {"1": 28, "2": 33, "3": 24, "4": 1, "5": 1, "6": 1, "7 to 42": 12}, "modes_that_carry_the_most_heat": [{"branch": 3, "at": "q = (1/9, 1/9, 1/9)", "equivalent_wavevectors": 8, "frequency_cm-1": 40, "speed_km_per_s": 6.5, "lifetime_ps": 31, "percent_of_heat": 9.6}, {"branch": 1, "at": "q = (2/9, 0, 0)", "equivalent_wavevectors": 6, "frequency_cm-1": 26, "speed_km_per_s": 3.5, "lifetime_ps": 85, "percent_of_heat": 5.4}, {"branch": 2, "at": "q = (2/9, 0, 0)", "equivalent_wavevectors": 6, "frequency_cm-1": 26, "speed_km_per_s": 3.5, "lifetime_ps": 85, "percent_of_heat": 5.4}, {"branch": 2, "at": "q = (1/9, 1/9, 1/9)", "equivalent_wavevectors": 8, "frequency_cm-1": 19, "speed_km_per_s": 3.1, "lifetime_ps": 72, "percent_of_heat": 4.9}, {"branch": 1, "at": "q = (1/9, 1/9, 1/9)", "equivalent_wavevectors": 8, "frequency_cm-1": 19, "speed_km_per_s": 3.1, "lifetime_ps": 72, "percent_of_heat": 4.9}, {"branch": 2, "at": "q = (2/9, 2/9, 0)", "equivalent_wavevectors": 12, "frequency_cm-1": 36, "speed_km_per_s": 3.5, "lifetime_ps": 42, "percent_of_heat": 4.3}, {"branch": 2, "at": "q = (1/3, 1/9, 1/9)", "equivalent_wavevectors": 24, "frequency_cm-1": 40, "speed_km_per_s": 3.1, "lifetime_ps": 28, "percent_of_heat": 4.2}, {"branch": 1, "at": "q = (1/3, 1/9, 1/9)", "equivalent_wavevectors": 24, "frequency_cm-1": 38, "speed_km_per_s": 3.4, "lifetime_ps": 23, "percent_of_heat": 3.9}], "heat_capacity_weighted_anharmonic_linewidth_percent_of_frequency": 3.4, "cubic_forces_at_classical_thermal_displacements_percent_of_harmonic": 26, "four_phonon_percent_of_heat_carrying_phonons_scattering": 11, "tunnelling_percent_of_conductivity": 9}, "ground_state": {"method": "r²SCAN", "program": "dft", "energy_above_hull_meV_per_atom": 3, "magnetic_order": "none"}, "notes_on_the_results": {"notes": ["The conductivity would be 11% higher without four-phonon scattering, and unchanged in the relaxation-time approximation.", "Our own correction for the longest sound waves, which phono3py's mesh samples poorly, gives 15% of the conductivity.", "Tunnelling isn't calculated again for the mean values without four-phonon scattering, with one isotope of each element and in grains, but is held at 0.39 W/(m K).", "By the fitted force constants, the lowest optical mode at Γ is 101 cm⁻¹, with 61% of its kinetic energy on Sc and 39% on S; and the lowest mode of the waves that double the cell, at L, is 69 cm⁻¹, moving the atoms mostly across the wavevector, with 43% of its kinetic energy on S, 38% on Sc and 19% on Zn.", "A separate calculation of its harmonic spectrum, by frozen waves, found no imaginary mode at its own wavevectors.", "The remaining notes are on the crystal's structure and ground state.", "Learned potentials relaxed some other structures of this formula and put them higher, and DFT didn't calculate them, so one may still be lower.", "At its size, the gap in r²SCAN is typically 20 to 40% too narrow, by our tests, and can be under half the real one."]}, "run_times": {"this_property": ["Drawing of randomly displaced supercells: 1 s on 4 vCPUs (Intel Xeon).", "r²SCAN single point, 48 runs: from 9 s (42 atoms, 9 k-points) to 36 s (70 atoms, 12 k-points) on 16 vCPUs (AMD EPYC), summing to 15 min.", "r²SCAN DFPT permittivity and Born charges with their ground state (14 atoms, 5×5×5 k-mesh, further k-points of its own for the field's response): 22 s on 16 vCPUs (AMD EPYC).", "phono3py and FourPhonon, phonon Boltzmann transport with three-phonon scattering and randomly sampled four-phonon processes, after a fit of force constants to given forces (14 atoms, 729 three-phonon q-points): 86 s on 16 vCPUs (Intel Xeon).", "Together these used 4.4 vCPU-hours."]}}